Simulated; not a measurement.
{"formula": "HfAu4Zn3", "space_group": "P4/mmm", "property": "relaxed structure and formation energy", "method": {"name": "r²SCAN", "program": "our DFT code", "known_error": "On alloys and other crystals with few anions or none in our tests, it missed measured formation enthalpies by 0.05 eV per atom and volumes by 1.5% on average. Its competing phases and elements may have used any of our builds. Put on one zero, their energies agreed within 0.13 meV per atom in nine of ten, but about one magnetic run in fifty ended in another state."}, "notes": ["The values with spin–orbit coupling rest on a further run, with no atom moved. All the others leave it out. In our tests on six compounds, our DFT code and VASP differed by 0.01 eV per atom on average in the coupling's effect on the formation energy.", "The hull is built from a list of measured and predicted phases of these elements, in the same method. Most of those were relaxed by a learned potential and then loosely by DFT, which in a few left the potential's cell as it was.", "In our tests the cohesive energies of 22 transition metals missed by 0.4 eV per atom on average, and a compound carries its elements' errors in proportion.", "The states at the Fermi level are averaged over about 0.1 eV.", "A label such as Zn1 counts that element's sites, in the structure's order.", "The formation energy is relative to hcp Hf, fcc Au and hcp Zn.", "Our list of phases has no other structure of this formula, so none was compared."], "structure": {"cell": {"a": 4.482, "c": 6.648}, "sites": [["Hf", "1a", 0, 0, 0], ["Au", "4i", 0, 0.5, 0.2601], ["Zn", "1b", 0, 0, 0.5], ["Zn", "1c", 0.5, 0.5, 0], ["Zn", "1d", 0.5, 0.5, 0.5]], "relaxed_in": "r²SCAN", "before_relaxation": {"source": "a calculated one from the Alexandria database", "space_group": "P4/mmm", "cell": {"a": 4.601, "c": 6.505}, "sites": [["Hf", "1a", 0, 0, 0], ["Au", "4i", 0, 0.5, 0.2576], ["Zn", "1b", 0, 0, 0.5], ["Zn", "1c", 0.5, 0.5, 0], ["Zn", "1d", 0.5, 0.5, 0.5]]}}, "values": {"formation_energy_eV_per_atom": -0.304, "energy_above_hull_meV_per_atom": 51, "cohesive_energy_eV_per_atom": 3.36, "band_gap_eV": 0.0, "states_at_fermi_level_per_eV_per_atom": 0.37, "unenhanced_sommerfeld_coefficient_mJ_per_K2_per_mol_of_atoms": 0.88, "density_g_per_cm3": 14.46, "volume_Å3_per_atom": 16.69, "magnetic_order": "none", "formation_energy_with_spin_orbit_eV_per_atom": -0.319, "band_gap_with_spin_orbit_eV": 0.0, "states_at_fermi_level_with_spin_orbit_per_eV_per_atom": 0.38, "dimensions_of_bonding": 3, "is_polar": false, "nearest_neighbours_Å": {"Au–Zn": 2.75, "Hf–Au": 2.83}, "neighbours": {"Hf": "8 Au at 2.83 Å and 4 Zn at 3.17 Å", "Au": "6 Zn (4 at 2.75 and 2 at 2.83 Å), 2 Hf at 2.83 Å and 5 Au (4 at 3.17 and 1 at 3.19 Å)", "Zn1": "8 Au at 2.75 Å and 4 Zn at 3.17 Å", "Zn2": "8 Au at 2.83 Å and 4 Hf at 3.17 Å", "Zn3": "8 Au at 2.75 Å and 4 Zn at 3.17 Å"}, "lowest_mixture_of_other_formulas": [{"formula": "Au2Zn3", "space_group": "Cmcm", "share_of_atoms": 0.625, "formation_energy_eV_per_atom": -0.211, "structure_is_from": "Alexandria"}, {"formula": "HfAu2", "space_group": "I4/mmm", "share_of_atoms": 0.375, "formation_energy_eV_per_atom": -0.596, "structure_is_from": "the Materials Project"}], "energy_above_that_mixture_meV_per_atom": 51}, "notes_on_the_results": {"notes": ["DFT reaches this structure both by itself and after a learned potential has taken the relaxation's first steps. No distortion of lower symmetry was looked for, except any that an order of spins or orbitals brings, so the crystal may be unstable against one.", "No lower state came from starting with parallel or opposed spins."]}, "run_times": {"relaxation_and_ground_state": ["The learned potential PET-MAD, first guess at the structure, which DFT may not use (8 atoms): 11 s on 4 vCPUs (AMD EPYC).", "Our DFT code, r²SCAN single point, 10 runs: from 8 s (8 atoms, 256 k-points, light settings) to 31 s (16 atoms, 128 k-points, spin-polarised, light settings) on 4 vCPUs, summing to 3.0 min.", "Our DFT code, r²SCAN single point (16 atoms, 128 k-points, spin-polarised, light settings): 15 s on 16 vCPUs (AMD EPYC).", "Our DFT code, r²SCAN relaxation, 3 runs (8 atoms): from 11 s (96 k-points, 5 steps) to 24 s (294 k-points, 7 steps) on 4 vCPUs, summing to 55 s.", "Our DFT code, r²SCAN single point with band energies (8 atoms, 360 k-points, bands at 160 k-points): 25 s on 4 vCPUs (AMD EPYC).", "Our DFT code, r²SCAN single point with density of states (8 atoms, 245 k-points, 1,960-point k-mesh for the density of states): 16 s on 4 vCPUs (AMD EPYC).", "Our DFT code, r²SCAN+SOC single point with density of states (8 atoms, 245 k-points, 1,960-point k-mesh for the density of states): 26 s on 16 vCPUs (AMD EPYC).", "Together these used 30 vCPU-minutes."]}}